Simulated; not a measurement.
{"formula": "LiCuVO4", "space_group": "Imma", "property": "magnetic ground state among collinear orders", "method": {"name": "r²SCAN", "program": "dft", "known_error": "On insulators without a U in our tests, it told rightly whether a magnet has a net moment or is an antiferromagnet in 124 of 135, missed measured ordered moments by 0.4 μB on average, and gave an order to 9 of 22 that really have none. Its competing phases and elements may have used one too. Put on one zero, their energies agreed within 0.13 meV per atom in nine of ten, but about one magnetic run in fifty ended in another state."}, "notes": ["The moments are spins alone, and a site's is that within a sphere whose radius is about 0.4 of its atom's shortest bond.", "A label such as O2 counts that element's sites, in the structure's order."], "caution": "Some of these results are doubtful; see the notes after them.", "structure": {"cell": {"a": 5.638, "b": 5.739, "c": 8.764}, "sites": [["Li", "4c", 0.25, 0.25, 0.25], ["Cu", "4a", 0, 0, 0], ["V", "4e", 0, 0.25, 0.6164], ["O", "8h", 0, 0.0137, 0.7269], ["O", "8i", 0.2366, 0.25, -0.001]], "relaxed_in": "r²SCAN", "starting_structure": "a measured one from the Crystallography Open Database"}, "values": {"magnetic_order": "antiferromagnetic", "kind_of_order_is_decided_in_this_method": true, "net_moment_μB_per_formula_unit": 0.0, "site_moments_μB": {"Cu": [0.67, -0.67], "O2": [0.12, -0.12, 0.0]}, "list_of_orders": [{"order": "the ground state's order (spins opposed in half of the Cu–Cu pairs at 2.87 Å, half at 5.21 Å and none at 5.64 Å)", "energy_meV_per_magnetic_atom": -3.6}, {"order": "spins opposed in half of the Cu–Cu pairs at 2.87 Å, half at 5.21 Å and all at 5.64 Å", "energy_meV_per_magnetic_atom": -3.4}, {"order": "parallel spins", "energy_meV_per_magnetic_atom": 0}, {"order": "spins opposed in none of the Cu–Cu pairs at 2.87 Å, half at 5.21 Å and all at 5.64 Å", "energy_meV_per_magnetic_atom": 0.2}, {"order": "spins opposed in all of the Cu–Cu pairs at 2.87 Å, half at 5.21 Å and all at 5.64 Å", "energy_meV_per_magnetic_atom": 8.1}]}, "measured": ["The measured magnetic order of its Cu atoms is antiferromagnetic, in an incommensurate planar spiral, by neutron diffraction, at low temperature (quoted by Büttgen et al., arXiv:0912.4376, 2009).", "The measured ordered moment of its Cu atoms is 0.31 μB, by neutron diffraction, on a single crystal (quoted by Büttgen et al., arXiv:cond-mat/0701083, 2007).", "A real order can be non-collinear, or repeat over a longer distance than any of the few arrangements that are calculated.", "An ordered moment that is measured by neutrons includes the orbital part, and in an antiferromagnet is lowered by zero-point fluctuations of the spins, while a calculated one is the spin within a sphere.", "Measured: saturation moment per atom 0.1643 μB (single crystal, in a saturating field, along c, 1.3 K, pulsed-field magnetisation)."], "ground_state": {"method": "r²SCAN", "program": "dft", "energy_above_hull_meV_per_atom": 5}, "notes_on_the_results": {"notes": ["By their coarse meshes of k-points, the list's energies can be several meV off.", "Learned potentials relaxed some other structures of this formula and put them higher, and DFT didn't calculate them, so one may still be lower.", "Spins are opposed in half of the Cu–Cu pairs at 2.87 Å. The spins form (011) layers 2.4 Å apart, two up and two down.", "This is the lowest state found from nine collinear starts. The list's distances and energies, per Cu, are from rougher runs with fewer k-points, on the structure relaxed from parallel spins. With the full k-points, and relaxed only where that promised a gain, this state lies 3.6 meV per Cu below parallel spins. Relaxing this order promised next to no gain, so its structure is the one to which the parallel start relaxed. The list leaves out further states, from +0.5 up.", "Without a U, the gap in r²SCAN of a compound with moments on an open d shell can be several times too narrow."]}}